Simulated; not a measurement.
{"formula": "CsGdNiS3", "space_group": "P2_1/m", "property": "relaxed structure and formation energy", "method": {"name": "r²SCAN+rVV10", "program": "dft"}, "notes": ["A learned potential took the relaxation's first steps, and DFT finished it. No distortion of lower symmetry was looked for, except any that an order of spins or orbitals brings, so the crystal may be unstable against one.", "The hull is built from a list of measured and predicted phases of these elements, in the same method. Most of those were relaxed by a learned potential and then loosely by DFT, which in a few left the potential's cell as it was.", "In our tests the cohesive energies of 22 transition metals missed by 0.4 eV per atom on average, and a compound carries its elements' errors in proportion.", "The states at the Fermi level are averaged over about 0.1 eV.", "A label such as S1 counts that element's sites, in the structure's order.", "Our list of phases has no other structure of this formula, so none was compared.", "Without a U, r²SCAN+rVV10 can turn an insulating sulfide or selenide with moments into a metal, as r²SCAN did GaV₄S₈ in our tests, though most such metals had no gap in HSE06 either.", "r²SCAN+rVV10 can give a metal moments that are too large, or that the real one lacks, and can choose the wrong order."], "caution": "Some of these results are doubtful; see the notes after them.", "values": {"formation_energy_eV_per_atom": -1.523, "energy_above_hull_meV_per_atom": 72, "cohesive_energy_eV_per_atom": 4.72, "band_gap_eV": 0.0, "states_at_fermi_level_per_eV_per_atom": 0.2, "unenhanced_sommerfeld_coefficient_mJ_per_K2_per_mol_of_atoms": 0.48, "density_g_per_cm3": 4.47, "volume_Å3_per_atom": 27.56, "magnetic_order": "antiferromagnetic", "kind_of_order_is_decided_in_this_method": false, "net_moment_μB_per_formula_unit": 0.0, "dimensions_of_bonding": 3, "is_polar": false, "nearest_neighbours_Å": {"Ni–S": 2.24, "Gd–S": 2.72, "Cs–S": 3.48}, "neighbours": {"Cs": "7 S at 3.48 to 3.57 Å", "Gd": "6 S at 2.72 to 2.83 Å [GdS₆ octahedron, angles 82 to 96°]", "Ni": "4 S (1 at 2.24, 1 at 2.25 and 2 at 2.30 Å) and 2 Ni at 2.76 Å [NiS₄ tetrahedron, angles 105 to 119°]", "S1": "1 Ni at 2.24 Å, 2 Gd at 2.76 Å and 3 Cs (1 at 3.53 and 2 at 3.55 Å)", "S2": "3 Gd (1 at 2.72 and 2 at 2.74 Å) and 2 Cs at 3.48 Å", "S3": "3 Ni (1 at 2.25 and 2 at 2.30 Å), 1 Gd at 2.83 Å and 2 Cs at 3.57 Å"}, "shortest_distances_of_other_pairs_Å": {"Gd–Ni": 3.38, "Gd–Gd": 3.91, "Cs–Cs": 3.96, "Cs–Ni": 3.98}, "lowest_mixture_of_other_formulas": [{"formula": "CsGdS2", "space_group": "P6_3/mmc", "share_of_atoms": 0.667, "formation_energy_eV_per_atom": -2.139}, {"formula": "NiS", "space_group": "P6_3/mmc", "share_of_atoms": 0.333, "formation_energy_eV_per_atom": -0.506}], "energy_above_that_mixture_meV_per_atom": 72}, "structure": {"cell": {"a": 9.431, "b": 3.957, "c": 9.478, "beta": 110.78}, "sites": [["Cs", "2e", 0.2073, 0.25, 0.2407], ["Gd", "2e", 0.6677, 0.25, 0.145], ["Ni", "2e", 0.0792, 0.25, 0.598], ["S", "2e", 0.1255, 0.25, 0.8472], ["S", "2e", 0.5281, 0.25, 0.84], ["S", "2e", 0.8293, 0.25, 0.46]], "relaxed_in": "r²SCAN+rVV10", "before_relaxation": {"source": "a calculated one from the Open Quantum Materials Database", "space_group": "P2_1/m", "cell": {"a": 9.412, "b": 3.979, "c": 9.633, "beta": 111.02}, "sites": [["Cs", "2e", 0.2124, 0.25, 0.2456], ["Gd", "2e", 0.6712, 0.25, 0.1397], ["Ni", "2e", 0.0761, 0.25, 0.5978], ["S", "2e", 0.1215, 0.25, 0.8474], ["S", "2e", 0.5247, 0.25, 0.8397], ["S", "2e", 0.8335, 0.25, 0.4525]]}}, "notes_on_the_results": {"notes": ["Through its 6 S, Gd shares edges with 4 Gd and 2 Ni, and a corner with 1 Ni. Through its 4 S, Ni shares edges with 2 Gd and 2 Ni, and corners with 1 Gd and 2 Ni (Ni–S–Ni 119°). That count leaves out Cs.", "The formation energy is relative to bcc Cs, ferromagnetic hcp Gd, ferromagnetic fcc Ni and orthorhombic S₈.", "The magnetic order is undecided, since the lowest states are too close to rank with confidence.", "Its electrons could fill whole bands, but these overlap the next by at least 0.70 eV."], "on_the_method": {"known_error": "On compounds with a large volume per atom in our tests, it missed measured formation enthalpies by 0.06 eV per atom and volumes by 1.7% on average. Its competing phases and elements may have used any of our builds. Put on one zero, their energies agreed within 0.13 meV per atom in nine of ten, but about one magnetic run in fifty ended in another state."}}, "run_times": {"relaxation_and_ground_state": ["The learned potential PET-OMat, first guess at the structure, which DFT may not use (12 atoms): 8 s on 4 vCPUs (AMD EPYC).", "r²SCAN+rVV10 single point (12 atoms, 32 k-points, spin-polarised): 11 s on 4 vCPUs (AMD EPYC).", "r²SCAN+rVV10 single point, 35 runs (spin-polarised): from 13 s (24 atoms, 80 k-points, light settings) to 90 s (24 atoms, 160 k-points) on 16 vCPUs, summing to 17 min.", "r²SCAN+rVV10 relaxation, 4 runs (spin-polarised): from 38 s (24 atoms, 30 k-points, 5 steps) to 1.7 min (24 atoms, 160 k-points, 5 steps) on 16 vCPUs (Intel Xeon), summing to 4.3 min.", "r²SCAN+rVV10 single point with band energies, 3 runs (24 atoms, 160 k-points, spin-polarised): from 92 s (bands at 39 k-points) to 2.6 min (bands at 118 k-points) on 16 vCPUs (Intel Xeon), summing to 5.8 min.", "Together these used 7.3 vCPU-hours."]}}